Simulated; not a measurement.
{"formula": "SrPt2SnBi", "space_group": "P2_1/m", "property": "electric field gradients and quadrupole couplings", "method": {"name": "r²SCAN+rVV10", "program": "dft", "known_error": "These runs use's own PAW data, which differ from the ground state's."}, "notes": ["Spin–orbit coupling is left out, which can move the gradients at and beside Pt, Sn and Bi. In our tests it moved some heavy elements' by next to nothing, and Bi's in Bi₂Se₃ by over half."], "structure": {"cell": {"a": 4.945, "b": 4.697, "c": 10.383, "beta": 93.79}, "sites": [["Sr", "2e", 0.238, 0.25, 0.2412], ["Pt", "2e", 0.2735, 0.25, 0.6434], ["Pt", "2e", 0.8259, 0.25, 0.0008], ["Sn", "2e", 0.3115, 0.25, 0.8957], ["Bi", "2e", 0.7541, 0.25, 0.5044]], "relaxed_in": "r²SCAN+rVV10", "starting_structure": "a calculated one from the Open Quantum Materials Database"}, "values": {"sites": {"Sr": {"Vzz_1e21_V_per_m2": 3.26, "asymmetry": 0.69, "isotope": "87Sr", "quadrupole_coupling_size_MHz": 24.1, "highest_NQR_line_MHz": 3.85}, "Pt1": {"Vzz_1e21_V_per_m2": -8.0, "asymmetry": 0.71}, "Pt2": {"Vzz_1e21_V_per_m2": 27.5, "asymmetry": 0.44}, "Sn": {"Vzz_1e21_V_per_m2": -7.29, "asymmetry": 0.43}, "Bi": {"Vzz_1e21_V_per_m2": -35.7, "asymmetry": 0.6, "Vzz_axis": "at 57° to its shortest bond (to Pt)", "isotope": "209Bi", "quadrupole_coupling_size_MHz": 364, "highest_NQR_line_MHz": 58.9}}}, "ground_state": {"method": "r²SCAN+rVV10", "program": "dft", "energy_above_hull_meV_per_atom": 18, "magnetic_order": "none"}, "notes_on_the_results": {"notes": ["The gradients are for atoms at rest. Vzz is the tensor's principal value of largest size. A coupling is the size of eQVzz/h, for the isotope's tabulated quadrupole moment Q (Stone, IAEA, INDC(NDS)-0833, 2021, and for Bi arXiv:2503.19488). A site's number counts its element's sites in the structure's order.", "By Löwdin's projections in the DFT code, Bi's p orbital along the axis of Vzz holds 1.21 electrons, and the two across it 1.02 each on average. These counts move charge from anions to cations, so they compare only between sites with like neighbours, and to about 0.03 electron. In our tests an imbalance of under 0.2 electron followed the gradient poorly.", "The gradient at Pt1 and Pt2 is what is left of large parts that cancel.", "At Sr, Pt1, Pt2 and Sn, a coarser mesh of k-points may change the gradient by up to a quarter, or by 0.04 × 10²¹ V/m² where it is small.", "We haven't compared a gradient at Pt1 and Pt2 with measurement, so the known error doesn't cover it."]}, "run_times": {"this_property": ["r²SCAN+rVV10 single point with electric field gradients (10 atoms, 1,680 k-points): 72 s on 16 vCPUs (Intel Xeon).", "r²SCAN+rVV10 single point with electric field gradients on a coarser k-mesh as a check (10 atoms, 756 k-points): 2.3 min on 4 vCPUs (Intel Xeon).", "r²SCAN+rVV10 single point (10 atoms, 384 k-points): 14 s on 16 vCPUs (AMD EPYC).", "Together these used 32 vCPU-minutes."]}}